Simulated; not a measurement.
{"step": "C2H5* → C2H4* + H*", "covered_by": "C2H5*, 6 in the cell, or 4.3 a nm²", "face": "Al₃Ta(110)", "about": "Part of a network of reactions for the thermal atomic layer deposition of Al3Ta on itself. The slab was cut from the crystal at rev-vdW-DF2's lattice (a = 3.846, c = 8.550 Å), and is 8.1 Å thick, with its lowest 57% of atoms held and Al outermost. In rev-vdW-DF2 it had the lowest surface energy of 23 endings of 9 low-index faces that aren't polar, each in its smallest cell, at chemical potentials midway between those of the film's equilibria with its two neighbouring solids. In rev-vdW-DF2's tests of this slab with Cl, CO and an adatom, a finer k-mesh than the energies' moved an energy of adsorption by up to 0.01 eV (0.7%), a wider cell (where the site was the same) by 0.01 eV (0.6%), and more held layers by 0.04 eV (2.3%), where the percentages are of those energies' mean size.", "method": "Plane-wave PAW DFT in our DFT code. rev-vdW-DF2 made the structures and vibrations, from starts that learned potentials proposed, and r²SCAN+rVV10, optB88-vdW and RPBE are single points on those structures. optB88-vdW is close kin to rev-vdW-DF2, so their agreement shows little. RPBE has no dispersion, so it binds large fragments too weakly, to the slab and to each other. A star marks what is adsorbed. Energies are electronic, with no zero-point energy unless they say so. PET-MAD ran with D3 dispersion. The slab is Al66Ta18, with its lowest 48 atoms held, in a cell of 1.40 nm² by 25 Å, with a dipole correction. Its k-mesh is 2×2 shifted for structures and 3×3 for energies, which are extrapolated from a Gaussian smearing of 0.2 eV. Each energy had a search for lower electronic states. rev-vdW-DF2's also tested for a magnet, and the other methods have spin only where it found one. In a bond or a structure the slab's atoms are marked (s) and the layer's (l), and z is from the slab's highest atom under the layer alone. Atoms count as bonded within 1.22 times the sum of their covalent radii plus 0.1 Å, and hollows of different stacking aren't told apart. Wavenumbers are with the slab held still, so by the reduced mass the stretch of a bond to one of its atoms is too low, by up to about half where that atom is much the lighter. The layer is held still too, so the stretch of a heavy atom's bond to one of its light atoms can be several times too low. The layer's copies are spectators, and whatever the equation names is added to them. Every structure has that same count, which stay whole on the slab but are arranged anew, and its energy is taken against the layer alone, as its own search arranged it, which needn't be the lowest way. What is added can squeeze the spectators into the rest of a small cell, which can cost more than on a wide face at this coverage. Only a metal atom that is added, bare or in a complex, may bond to spectators, and not if one of its ligands is their like. Any other bond to one counts as another species, and so as another step. Whether such a layer would form, or last at a process's temperature, isn't tested here. Each reactant and product is at its lowest found, in a cell of its own with the whole layer.", "the_layer_alone_in_rev-vdW-DF2": {"copies_by_their_bonds": {"C to 1 Al": 6}}, "search": "The learned potential PET-MAD began 18 scans and 40 guesses with the bonds half made, tried tops in 112 further arrangements of the spectators, and refined the lowest. DFT tried 3 of its lowest paths, and a lower one may exist. Moves between sites, of the spectators too, are taken to be faster than the step.", "known_errors": ["Against 15 barriers of small molecules on Ru, Rh, Ir and NiAl, derived from measurements (three are those of functionals that match molecular beams, one of them RPBE), the mean absolute error was 0.41 eV (46% of the mean size) in rev-vdW-DF2, 0.50 (55%) in r²SCAN+rVV10, 0.35 (39%) in optB88-vdW and 0.16 (18%) in RPBE. On average rev-vdW-DF2 put the 7 from the gas 0.56 eV (77%) too low, the 5 splittings on the surface 0.29 eV (31%) too low and the 3 recombinations 0.28 eV (22%) too high. In rev-vdW-DF2, 29 differences between them of over 0.2 eV (0.87 on average) were 58% off, and 86% had the right sign. So rev-vdW-DF2 missed our pass mark (0.2 eV and 25%, with differences under 50% off and 85% right in sign). RPBE met it. Trends between faces are barely tested. No measured case had a halogen, a precursor or a large ligand, or was on Mo or a silicide.", "That check is of clean faces. Among spectators only two values were checked, water's binding among O on Ru and CO's barrier to burning among O on Rh (with 0.44 of a layer, against the measured 0.5), and the mean absolute error was 0.18 eV (20% of the mean size) in rev-vdW-DF2, 0.33 (37%) in r²SCAN+rVV10, 0.18 (21%) in optB88-vdW and 0.27 (30%) in RPBE. These are too few for a pass.", "A lower arrangement may exist. A fragment that is no step's reactant has seldom had such a start.", "Of 161 random states and tops on covered faces, a search twice as long from another seed found one lower by over 0.1 eV for 29 (18%), by 1.12 eV at most, and only a higher one for 25. It found one for 1 of the 2 that had none.", "In 14 random cases with no spin in the narrower cells, VASP's r²SCAN+rVV10 gave the saddles' heights over their two ends within 0.008 eV of this program's on average (1.0% of their mean size), and 0.04 eV at worst."], "outcome": "The top is a saddle that was converged on DFT's forces, with a negative curvature along its mode. DFT relaxations from its two sides gave the structures before and after it. Those could stop at 0.05 eV/Å, so either may be a shelf and no true minimum.", "top_above_the_reactants_eV": {"covered": {"rev-vdW-DF2": 1.12, "r²SCAN+rVV10": 1.13, "optB88-vdW": 1.2, "RPBE": 1.25, "range": "0.13 eV, 11% of their mean size (0.08 eV without RPBE)"}, "clean": {"rev-vdW-DF2": 1.28, "r²SCAN+rVV10": 1.37, "optB88-vdW": 1.27, "RPBE": 1.33}}, "top_above_the_products_eV": {"covered": {"rev-vdW-DF2": 0.74, "r²SCAN+rVV10": 0.73, "optB88-vdW": 0.82, "RPBE": 1.49, "range": "0.76 eV, 80% of their mean size (0.09 eV without RPBE)"}, "clean": {"rev-vdW-DF2": 0.49, "r²SCAN+rVV10": 0.49, "optB88-vdW": 0.51, "RPBE": 0.42}}, "reaction_energy_eV": {"covered": {"rev-vdW-DF2": 0.38, "r²SCAN+rVV10": 0.39, "optB88-vdW": 0.37, "RPBE": -0.24, "range": "0.63 eV, 183% of their mean size (0.02 eV without RPBE)", "signs": "differ, but only by RPBE's"}, "clean": {"rev-vdW-DF2": 0.79, "r²SCAN+rVV10": 0.89, "optB88-vdW": 0.76, "RPBE": 0.91}}, "rise_of_the_top_from_the_clean_face_eV": {"rev-vdW-DF2": 0.25, "r²SCAN+rVV10": 0.12, "optB88-vdW": 0.34, "RPBE": 0.96, "range": "0.84 eV, 201% of their mean size (0.22 eV without RPBE)", "signs": "agree"}, "rates": {"about": "By transition-state theory, at kT/h over the highest in free energy of the top and the two sides, with no tunnelling, diffusion or count of equivalent paths. Where two fragments meet, a constant is per site, and is to be multiplied by both coverages. The adsorbate's atoms vibrate harmonically on a rigid slab, with imaginary modes and those under 50 cm⁻¹ raised to that, which understates the entropy of what is loosely bound. They leave out the layer's own vibrations and the entropy of its arrangements.", "°C": [200, 300, 400], "forward": {"rev-vdW-DF2_zero_point_change_to_the_top_eV": -0.16, "rev-vdW-DF2_prefactor_over_the_top_at_300_°C_per_s": "1.8e+12", "log10_rate_constant_per_s": {"rev-vdW-DF2": [2.0, 3.8, 5.1], "r²SCAN+rVV10": [1.9, 3.8, 5.1], "optB88-vdW": [1.1, 3.1, 4.5], "RPBE": [0.6, 2.7, 4.2], "range": [1.4, 1.1, 0.9], "range_without_RPBE": [0.9, 0.7, 0.6]}}, "backward": {"rev-vdW-DF2_zero_point_change_to_the_top_eV": 0.0, "rev-vdW-DF2_prefactor_over_the_top_at_300_°C_per_s": "1.1e+10", "log10_rate_constant_per_s": {"rev-vdW-DF2": [2.2, 3.5, 4.4], "r²SCAN+rVV10": [2.3, 3.6, 4.5], "optB88-vdW": [1.3, 2.8, 3.8], "RPBE": [-5.7, -3.0, -1.1], "range": [8.0, 6.6, 5.6], "range_without_RPBE": [1.0, 0.8, 0.7]}}}, "in_rev-vdW-DF2": {"apart": {"C2H5*": "C to 1 Al", "C2H4*": "it lies clear of the slab", "H*": "H to 1 Al and 1 Ta"}, "along_the_path": {"before": {"eV_against_the_top_on_the_structures_mesh": -1.04, "parting_C4–H6_Å": 1.1, "bonded": "C to 1 Al"}, "top": {"eV_against_the_top_on_the_structures_mesh": 0.0, "parting_C4–H6_Å": 1.59, "bonded": "C to 1 Al; H to 1 Ta"}, "after": {"eV_against_the_top_on_the_structures_mesh": -0.57, "parting_C4–H6_Å": 2.71, "bonded": "C to 1 Al; H to 1 Al and 1 Ta"}}, "at_the_top": {"bonds_to_the_slab_Å": {"C1–Al(s)": [2.17], "H6–Ta(s)": [1.98]}, "own_bonds_Å": {"C1–H2": 1.09, "C1–H3": 1.09, "C1–C4": 1.41, "C4–H5": 1.09, "C4–H7": 1.09}, "bader_charge_e": -0.63, "bader_charges_e": {"C1": -0.45, "H2": 0.05, "H3": 0.04, "C4": -0.06, "H5": 0.04, "H6": -0.3, "H7": 0.06}, "work_function_eV": {"the_layer_alone": 4.52, "with_it": 4.36}, "wavenumbers_cm-1": "760i 151 179 244 312 382 431 665 783 820 858 949 1136 1198 1315 1395 1460 3028 3044 3115 3131", "to_the_nearest_spectators_Å": ["H7–H(l) 1.92", "H7–H(l) 1.99", "H2–H(l) 2.02"], "structure_Å": "C1 0.00 0.00 1.95; H2 1.03 -0.28 2.18; H3 -0.76 -0.66 2.39; C4 -0.29 1.38 1.84; H5 0.54 2.08 1.76; H6 -0.88 1.70 0.40; H7 -1.21 1.80 2.25; Al(s) 0.04 -0.29 -0.19; Ta(s) -1.29 1.94 -1.52; H(l) -2.67 0.57 2.45; H(l) -1.86 3.67 2.41; H(l) 2.65 -1.48 2.21"}}, "notes": ["C2H4* is bound differently on the clean face (C to 1 Al (×2)), so the two faces' values are of unlike states."], "run_times": ["a search for a fragment's layers with the learned potential PET-MAD (210 atoms): 9,324 s on 16 vCPUs (AMD EPYC).", "anneals by molecular dynamics, and relaxations with a learned potential, and not DFT (126 atoms): 102 s on one shared H100.", "relaxations with a learned potential, and not DFT (126 atoms): 2 s on one shared H100.", "rev-vdW-DF2 relaxation of a slab in our DFT code, 5 runs (126 atoms): 287 to 348 s each on 16 vCPUs (AMD EPYC).", "rev-vdW-DF2 single point on a slab in our DFT code, with a search for lower electronic states, 4 runs (126 to 133 atoms): 58 to 438 s each on 16 vCPUs (AMD EPYC, Intel Xeon).", "a search for a fragment's poses with the learned potential PET-MAD (91 atoms): 175 s on 16 vCPUs (AMD EPYC).", "a search for a step's saddles with the learned potential PET-MAD, 2 runs (91 to 133 atoms): 792 to 1,949 s each on 16 vCPUs (AMD EPYC, Intel Xeon).", "a search for a fragment's poses among spectators with the learned potential PET-MAD (133 atoms): 526 s on 16 vCPUs (AMD EPYC).", "rev-vdW-DF2 search for a saddle and its ends in our DFT code, with the learned potential PET-MAD choosing the steps (133 atoms): 2,451 s on 16 vCPUs (Intel Xeon).", "r²SCAN+rVV10 single point on a slab in our DFT code, with a search for lower electronic states, 2 runs (126 to 133 atoms): 194 to 201 s each on 16 vCPUs (AMD EPYC).", "optB88-vdW single point on a slab in our DFT code, with a search for lower electronic states, 2 runs (126 to 133 atoms): 70 to 215 s each on 16 vCPUs (Intel Xeon).", "RPBE single point on a slab in our DFT code, with a search for lower electronic states, 2 runs (126 to 133 atoms): 56 to 69 s each on 16 vCPUs (AMD EPYC).", "rev-vdW-DF2 force constants of an adsorbate by finite differences in our DFT code, 2 runs (133 atoms): 314 to 1,436 s each on 16 vCPUs (AMD EPYC, Intel Xeon)."]}